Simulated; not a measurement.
{"formula": "MnSeO3", "space_group": "P2_1/c", "property": "infrared spectrum", "method": {"name": "r²SCAN+U (U = 1.7 eV on Mn), from the harmonic vibrations at Γ and the Born charges, with those charges from Berry phases, and with the electronic permittivity in HSE06", "program": "dft", "known_error": "In our tests of r²SCAN on 200 measured infrared and Raman lines of 41 crystals, half of the frequencies were within 1.6% and nine in ten within 7%, soft ones worst, but no intensity was compared with a measurement; none of those tests was on a magnet."}, "notes": ["In our tests HSE06's electronic permittivity was 5% below the measured one in MnO, and 7 to 25% below PBEsol+U's in four oxides.", "By symmetry, the optical modes are 30Ag + 30Bg, seen in Raman spectra alone; and 29Au + 28Bu, seen in infrared spectra alone.", "Only a few kinds of bond are examined in naming a mode's motion, so it may also stretch others.", "The lines are at their harmonic, transverse frequencies. Stability away from Γ wasn't calculated. Intensities are areas, averaged over directions and for a mole of the formula as it's written. A relative one has the largest as 100, and is null where symmetry forbids the line. Brackets give the direction of the field that is absorbed. Only the main shares of the kinetic energy are given.", "The remaining notes are on the crystal's structure and ground state.", "In our tests on oxides of divalent Mn or Ni, the gap in r²SCAN with a U was mostly too narrow, by up to 1.8 eV.", "r²SCAN+U can choose the wrong magnetic order, or give one to a crystal that really has none."], "structure": {"cell": {"a": 8.057, "b": 8.353, "c": 10.51, "beta": 125.01}, "sites": [["Mn", "4e", 0.0253, 0.204, 0.0147], ["Mn", "4e", 0.3034, 0.1196, 0.8761], ["Se", "4e", 0.1383, 0.5031, 0.8314], ["Se", "4e", 0.4331, 0.6302, 0.21], ["O", "4e", 0.0287, 0.5119, 0.369], ["O", "4e", 0.0304, 0.0889, 0.641], ["O", "4e", 0.144, 0.1855, 0.3959], ["O", "4e", 0.2887, 0.705, 0.6555], ["O", "4e", 0.3381, 0.2096, 0.2337], ["O", "4e", 0.4719, 0.5849, 0.3845]], "relaxed_in": "r²SCAN+U (U = 1.7 eV on Mn)", "starting_structure": "a measured one from the Crystallography Open Database"}, "values": {"infrared_active_lines": 57, "strongest_line_cm-1": 650, "its_intensity_km_per_mol": 515, "total_intensity_km_per_mol": 2666, "highest_polar_longitudinal_frequency_cm-1": 851, "lines": [{"frequency_cm-1": 54, "symmetry": "Ag", "relative_intensity": null, "raman_active": true, "kinetic_energy": "Se 45%, Mn 33%, O 21%", "motion": "shifts SeO₃ groups"}, {"frequency_cm-1": 62, "symmetry": "Au (∥ b)", "relative_intensity": 0, "raman_active": false, "kinetic_energy": "O 37%, Mn 34%, Se 29%"}, {"frequency_cm-1": 63, "symmetry": "Bg", "relative_intensity": null, "raman_active": true, "kinetic_energy": "Se 53%, O 31%, Mn 17%", "motion": "shifts SeO₃ groups"}, {"frequency_cm-1": 68, "symmetry": "Bu (⊥ b)", "relative_intensity": 3, "raman_active": false, "kinetic_energy": "Se 48%, O 30%, Mn 22%", "motion": "shifts SeO₃ groups"}, {"frequency_cm-1": 69, "symmetry": "Ag", "relative_intensity": null, "raman_active": true, "kinetic_energy": "Se 58%, O 26%, Mn 16%", "motion": "shifts SeO₃ groups"}, {"frequency_cm-1": 78, "symmetry": "Bg", "relative_intensity": null, "raman_active": true, "kinetic_energy": "Se 43%, Mn 35%, O 22%"}, {"frequency_cm-1": 86, "symmetry": "Au (∥ b)", "relative_intensity": 0, "raman_active": false, "kinetic_energy": "Se 57%, O 37%", "motion": "shifts SeO₃ groups"}, {"frequency_cm-1": 86, "symmetry": "Bu (⊥ b)", "relative_intensity": 0, "raman_active": false, "kinetic_energy": "Se 46%, O 28%, Mn 26%", "motion": "shifts SeO₃ groups"}, {"frequency_cm-1": 88, "symmetry": "Ag", "relative_intensity": null, "raman_active": true, "kinetic_energy": "O 51%, Mn 30%, Se 19%"}, {"frequency_cm-1": 92, "symmetry": "Ag", "relative_intensity": null, "raman_active": true, "kinetic_energy": "Se 49%, O 37%", "motion": "shifts SeO₃ groups"}, {"frequency_cm-1": 97, "symmetry": "Bg", "relative_intensity": null, "raman_active": true, "kinetic_energy": "Se 47%, O 44%"}, {"frequency_cm-1": 101, "symmetry": "Au (∥ b)", "relative_intensity": 0, "raman_active": false, "kinetic_energy": "O 42%, Mn 34%, Se 24%"}, {"frequency_cm-1": 107, "symmetry": "Bg", "relative_intensity": null, "raman_active": true, "kinetic_energy": "O 42%, Mn 37%, Se 21%"}, {"frequency_cm-1": 108, "symmetry": "Au (∥ b)", "relative_intensity": 3, "raman_active": false, "kinetic_energy": "Se 49%, O 26%, Mn 25%", "motion": "shifts SeO₃ groups"}, {"frequency_cm-1": 109, "symmetry": "Bu (⊥ b)", "relative_intensity": 1, "raman_active": false, "kinetic_energy": "Mn 36%, O 33%, Se 30%"}, {"frequency_cm-1": 111, "symmetry": "Ag", "relative_intensity": null, "raman_active": true, "kinetic_energy": "O 36%, Mn 34%, Se 30%"}, {"frequency_cm-1": 114, "symmetry": "Ag", "relative_intensity": null, "raman_active": true, "kinetic_energy": "O 51%, Se 25%, Mn 24%"}, {"frequency_cm-1": 118, "symmetry": "Bu (⊥ b)", "relative_intensity": 0, "raman_active": false, "kinetic_energy": "O 48%, Mn 31%, Se 21%"}, {"frequency_cm-1": 122, "symmetry": "Au (∥ b)", "relative_intensity": 0, "raman_active": false, "kinetic_energy": "Mn 41%, O 39%, Se 20%"}, {"frequency_cm-1": 122, "symmetry": "Bg", "relative_intensity": null, "raman_active": true, "kinetic_energy": "Se 39%, Mn 35%, O 27%"}, {"frequency_cm-1": 130, "symmetry": "Bg", "relative_intensity": null, "raman_active": true, "kinetic_energy": "O 55%, Mn 32%"}, {"frequency_cm-1": 131, "symmetry": "Au (∥ b)", "relative_intensity": 0, "raman_active": false, "kinetic_energy": "Mn 44%, O 32%, Se 24%"}, {"frequency_cm-1": 131, "symmetry": "Ag", "relative_intensity": null, "raman_active": true, "kinetic_energy": "Mn 47%, Se 27%, O 26%"}, {"frequency_cm-1": 131, "symmetry": "Bu (⊥ b)", "relative_intensity": 6, "raman_active": false, "kinetic_energy": "O 60%, Mn 30%", "motion": "turns SeO₃ groups"}, {"frequency_cm-1": 137, "symmetry": "Au (∥ b)", "relative_intensity": 2, "raman_active": false, "kinetic_energy": "Mn 38%, O 38%, Se 24%"}, {"frequency_cm-1": 139, "symmetry": "Bu (⊥ b)", "relative_intensity": 1, "raman_active": false, "kinetic_energy": "Mn 44%, Se 32%, O 24%"}, {"frequency_cm-1": 140, "symmetry": "Bg", "relative_intensity": null, "raman_active": true, "kinetic_energy": "Se 41%, O 35%, Mn 23%"}, {"frequency_cm-1": 141, "symmetry": "Ag", "relative_intensity": null, "raman_active": true, "kinetic_energy": "Se 53%, O 28%, Mn 19%"}, {"frequency_cm-1": 145, "symmetry": "Au (∥ b)", "relative_intensity": 0, "raman_active": false, "kinetic_energy": "O 46%, Se 40%"}, {"frequency_cm-1": 148, "symmetry": "Bg", "relative_intensity": null, "raman_active": true, "kinetic_energy": "Mn 48%, Se 28%, O 23%"}, {"frequency_cm-1": 157, "symmetry": "Ag", "relative_intensity": null, "raman_active": true, "kinetic_energy": "Mn 37%, Se 35%, O 29%"}, {"frequency_cm-1": 157, "symmetry": "Bu (⊥ b)", "relative_intensity": 0, "raman_active": false, "kinetic_energy": "O 36%, Mn 34%, Se 30%"}, {"frequency_cm-1": 159, "symmetry": "Bg", "relative_intensity": null, "raman_active": true, "kinetic_energy": "Se 41%, O 33%, Mn 25%"}, {"frequency_cm-1": 159, "symmetry": "Au (∥ b)", "relative_intensity": 0, "raman_active": false, "kinetic_energy": "Se 35%, Mn 34%, O 31%"}, {"frequency_cm-1": 165, "symmetry": "Ag", "relative_intensity": null, "raman_active": true, "kinetic_energy": "Mn 41%, O 37%, Se 22%"}, {"frequency_cm-1": 167, "symmetry": "Bu (⊥ b)", "relative_intensity": 7, "raman_active": false, "kinetic_energy": "O 39%, Mn 34%, Se 26%"}, {"frequency_cm-1": 170, "symmetry": "Bg", "relative_intensity": null, "raman_active": true, "kinetic_energy": "O 41%, Se 35%, Mn 24%"}, {"frequency_cm-1": 173, "symmetry": "Au (∥ b)", "relative_intensity": 2, "raman_active": false, "kinetic_energy": "O 55%, Mn 23%, Se 22%"}, {"frequency_cm-1": 178, "symmetry": "Bg", "relative_intensity": null, "raman_active": true, "kinetic_energy": "O 57%, Mn 30%", "motion": "turns SeO₃ groups"}, {"frequency_cm-1": 184, "symmetry": "Ag", "relative_intensity": null, "raman_active": true, "kinetic_energy": "Mn 50%, O 40%"}, {"frequency_cm-1": 188, "symmetry": "Bu (⊥ b)", "relative_intensity": 2, "raman_active": false, "kinetic_energy": "O 49%, Mn 35%, Se 16%"}, {"frequency_cm-1": 190, "symmetry": "Bg", "relative_intensity": null, "raman_active": true, "kinetic_energy": "Mn 46%, O 30%, Se 23%"}, {"frequency_cm-1": 194, "symmetry": "Au (∥ b)", "relative_intensity": 9, "raman_active": false, "kinetic_energy": "Mn 53%, O 29%, Se 18%", "motion": "stretches Mn–O"}, {"frequency_cm-1": 196, "symmetry": "Ag", "relative_intensity": null, "raman_active": true, "kinetic_energy": "Mn 62%, O 24%"}, {"frequency_cm-1": 201, "symmetry": "Bg", "relative_intensity": null, "raman_active": true, "kinetic_energy": "Mn 60%, O 26%"}, {"frequency_cm-1": 201, "symmetry": "Bu (⊥ b)", "relative_intensity": 4, "raman_active": false, "kinetic_energy": "O 47%, Mn 43%"}, {"frequency_cm-1": 202, "symmetry": "Ag", "relative_intensity": null, "raman_active": true, "kinetic_energy": "O 74%, Mn 15%", "motion": "turns SeO₃ groups"}, {"frequency_cm-1": 213, "symmetry": "Bu (⊥ b)", "relative_intensity": 3, "raman_active": false, "kinetic_energy": "Se 40%, Mn 34%, O 27%"}, {"frequency_cm-1": 217, "symmetry": "Au (∥ b)", "relative_intensity": 0, "raman_active": false, "kinetic_energy": "O 80%", "motion": "turns SeO₃ groups"}, {"frequency_cm-1": 219, "symmetry": "Bu (⊥ b)", "relative_intensity": 5, "raman_active": false, "kinetic_energy": "Mn 58%, O 36%"}, {"frequency_cm-1": 222, "symmetry": "Au (∥ b)", "relative_intensity": 1, "raman_active": false, "kinetic_energy": "Mn 57%, O 31%"}, {"frequency_cm-1": 234, "symmetry": "Ag", "relative_intensity": null, "raman_active": true, "kinetic_energy": "O 72%", "motion": "turns SeO₃ groups"}, {"frequency_cm-1": 235, "symmetry": "Bg", "relative_intensity": null, "raman_active": true, "kinetic_energy": "O 54%, Mn 39%"}, {"frequency_cm-1": 240, "symmetry": "Ag", "relative_intensity": null, "raman_active": true, "kinetic_energy": "Mn 65%, O 31%", "motion": "stretches Mn–O"}, {"frequency_cm-1": 244, "symmetry": "Au (∥ b)", "relative_intensity": 8, "raman_active": false, "kinetic_energy": "O 46%, Mn 43%"}, {"frequency_cm-1": 251, "symmetry": "Bu (⊥ b)", "relative_intensity": 18, "raman_active": false, "kinetic_energy": "O 50%, Mn 35%, Se 15%", "motion": "stretches Mn–O"}, {"frequency_cm-1": 255, "symmetry": "Bg", "relative_intensity": null, "raman_active": true, "kinetic_energy": "O 71%, Mn 23%", "motion": "turns SeO₃ groups"}, {"frequency_cm-1": 257, "symmetry": "Au (∥ b)", "relative_intensity": 8, "raman_active": false, "kinetic_energy": "O 58%, Mn 38%", "motion": "stretches Mn–O"}, {"frequency_cm-1": 259, "symmetry": "Bu (⊥ b)", "relative_intensity": 16, "raman_active": false, "kinetic_energy": "O 56%, Mn 32%", "motion": "stretches Mn–O"}, {"frequency_cm-1": 262, "symmetry": "Bg", "relative_intensity": null, "raman_active": true, "kinetic_energy": "Mn 60%, O 28%", "motion": "stretches Mn–O"}, {"frequency_cm-1": 263, "symmetry": "Ag", "relative_intensity": null, "raman_active": true, "kinetic_energy": "O 71%, Mn 21%", "motion": "stretches Mn–O"}, {"frequency_cm-1": 281, "symmetry": "Au (∥ b)", "relative_intensity": 0, "raman_active": false, "kinetic_energy": "O 68%, Mn 25%", "motion": "turns SeO₃ groups"}, {"frequency_cm-1": 283, "symmetry": "Ag", "relative_intensity": null, "raman_active": true, "kinetic_energy": "Mn 48%, O 44%", "motion": "stretches Mn–O"}, {"frequency_cm-1": 289, "symmetry": "Bu (⊥ b)", "relative_intensity": 2, "raman_active": false, "kinetic_energy": "O 73%, Mn 19%", "motion": "turns SeO₃ groups"}, {"frequency_cm-1": 294, "symmetry": "Bg", "relative_intensity": null, "raman_active": true, "kinetic_energy": "O 79%, Mn 17%", "motion": "turns SeO₃ groups"}, {"frequency_cm-1": 306, "symmetry": "Ag", "relative_intensity": null, "raman_active": true, "kinetic_energy": "O 83%", "motion": "turns SeO₃ groups"}, {"frequency_cm-1": 311, "symmetry": "Au (∥ b)", "relative_intensity": 8, "raman_active": false, "kinetic_energy": "O 66%, Mn 27%", "motion": "stretches Mn–O"}, {"frequency_cm-1": 319, "symmetry": "Bu (⊥ b)", "relative_intensity": 6, "raman_active": false, "kinetic_energy": "O 87%", "motion": "turns SeO₃ groups"}, {"frequency_cm-1": 321, "symmetry": "Bg", "relative_intensity": null, "raman_active": true, "kinetic_energy": "O 81%", "motion": "stretches Mn–O"}, {"frequency_cm-1": 344, "symmetry": "Bu (⊥ b)", "relative_intensity": 6, "raman_active": false, "kinetic_energy": "O 79%, Se 16%", "motion": "bends SeO₃ groups"}, {"frequency_cm-1": 346, "symmetry": "Bg", "relative_intensity": null, "raman_active": true, "kinetic_energy": "O 75%", "motion": "bends SeO₃ groups"}, {"frequency_cm-1": 349, "symmetry": "Ag", "relative_intensity": null, "raman_active": true, "kinetic_energy": "O 80%, Se 16%", "motion": "bends SeO₃ groups"}, {"frequency_cm-1": 358, "symmetry": "Au (∥ b)", "relative_intensity": 0, "raman_active": false, "kinetic_energy": "O 81%", "motion": "bends SeO₃ groups"}, {"frequency_cm-1": 375, "symmetry": "Ag", "relative_intensity": null, "raman_active": true, "kinetic_energy": "O 82%, Se 16%", "motion": "bends SeO₃ groups"}, {"frequency_cm-1": 379, "symmetry": "Au (∥ b)", "relative_intensity": 12, "raman_active": false, "kinetic_energy": "O 83%, Se 15%", "motion": "bends SeO₃ groups"}, {"frequency_cm-1": 386, "symmetry": "Bg", "relative_intensity": null, "raman_active": true, "kinetic_energy": "O 91%", "motion": "bends SeO₃ groups"}, {"frequency_cm-1": 389, "symmetry": "Bu (⊥ b)", "relative_intensity": 4, "raman_active": false, "kinetic_energy": "O 91%", "motion": "bends SeO₃ groups"}, {"frequency_cm-1": 417, "symmetry": "Ag", "relative_intensity": null, "raman_active": true, "kinetic_energy": "O 88%", "motion": "bends SeO₃ groups"}, {"frequency_cm-1": 418, "symmetry": "Bu (⊥ b)", "relative_intensity": 6, "raman_active": false, "kinetic_energy": "O 90%", "motion": "bends SeO₃ groups"}, {"frequency_cm-1": 424, "symmetry": "Bg", "relative_intensity": null, "raman_active": true, "kinetic_energy": "O 90%", "motion": "bends SeO₃ groups"}, {"frequency_cm-1": 427, "symmetry": "Au (∥ b)", "relative_intensity": 2, "raman_active": false, "kinetic_energy": "O 87%", "motion": "bends SeO₃ groups"}, {"frequency_cm-1": 440, "symmetry": "Bu (⊥ b)", "relative_intensity": 0, "raman_active": false, "kinetic_energy": "O 91%", "motion": "bends SeO₃ groups"}, {"frequency_cm-1": 445, "symmetry": "Bg", "relative_intensity": null, "raman_active": true, "kinetic_energy": "O 92%", "motion": "bends SeO₃ groups"}, {"frequency_cm-1": 450, "symmetry": "Au (∥ b)", "relative_intensity": 7, "raman_active": false, "kinetic_energy": "O 78%, Se 17%", "motion": "bends SeO₃ groups"}, {"frequency_cm-1": 453, "symmetry": "Ag", "relative_intensity": null, "raman_active": true, "kinetic_energy": "O 81%, Se 18%", "motion": "bends SeO₃ groups"}, {"frequency_cm-1": 454, "symmetry": "Au (∥ b)", "relative_intensity": 0, "raman_active": false, "kinetic_energy": "O 88%", "motion": "bends SeO₃ groups"}, {"frequency_cm-1": 462, "symmetry": "Ag", "relative_intensity": null, "raman_active": true, "kinetic_energy": "O 90%", "motion": "bends SeO₃ groups"}, {"frequency_cm-1": 466, "symmetry": "Bu (⊥ b)", "relative_intensity": 28, "raman_active": false, "kinetic_energy": "O 79%, Se 17%", "motion": "bends SeO₃ groups"}, {"frequency_cm-1": 468, "symmetry": "Ag", "relative_intensity": null, "raman_active": true, "kinetic_energy": "O 82%, Se 15%", "motion": "bends SeO₃ groups"}, {"frequency_cm-1": 471, "symmetry": "Bg", "relative_intensity": null, "raman_active": true, "kinetic_energy": "O 80%, Se 16%", "motion": "bends SeO₃ groups"}, {"frequency_cm-1": 480, "symmetry": "Bg", "relative_intensity": null, "raman_active": true, "kinetic_energy": "O 81%, Se 17%", "motion": "bends SeO₃ groups"}, {"frequency_cm-1": 481, "symmetry": "Au (∥ b)", "relative_intensity": 10, "raman_active": false, "kinetic_energy": "O 83%", "motion": "bends SeO₃ groups"}, {"frequency_cm-1": 481, "symmetry": "Bu (⊥ b)", "relative_intensity": 12, "raman_active": false, "kinetic_energy": "O 86%", "motion": "bends SeO₃ groups"}, {"frequency_cm-1": 642, "symmetry": "Au (∥ b)", "relative_intensity": 0, "raman_active": false, "kinetic_energy": "O 82%, Se 17%", "motion": "stretches Se–O antisymmetrically"}, {"frequency_cm-1": 650, "symmetry": "Bu (⊥ b)", "relative_intensity": 100, "raman_active": false, "kinetic_energy": "O 81%, Se 18%", "motion": "stretches Se–O antisymmetrically"}, {"frequency_cm-1": 670, "symmetry": "Ag", "relative_intensity": null, "raman_active": true, "kinetic_energy": "O 82%, Se 17%", "motion": "stretches Se–O antisymmetrically"}, {"frequency_cm-1": 676, "symmetry": "Bg", "relative_intensity": null, "raman_active": true, "kinetic_energy": "O 83%, Se 17%", "motion": "stretches Se–O antisymmetrically"}, {"frequency_cm-1": 679, "symmetry": "Bu (⊥ b)", "relative_intensity": 40, "raman_active": false, "kinetic_energy": "O 82%, Se 18%", "motion": "stretches Se–O antisymmetrically"}, {"frequency_cm-1": 688, "symmetry": "Au (∥ b)", "relative_intensity": 27, "raman_active": false, "kinetic_energy": "O 82%, Se 18%", "motion": "stretches Se–O antisymmetrically"}, {"frequency_cm-1": 704, "symmetry": "Ag", "relative_intensity": null, "raman_active": true, "kinetic_energy": "O 82%, Se 18%", "motion": "stretches Se–O antisymmetrically"}, {"frequency_cm-1": 708, "symmetry": "Au (∥ b)", "relative_intensity": 19, "raman_active": false, "kinetic_energy": "O 83%, Se 17%", "motion": "stretches Se–O antisymmetrically"}, {"frequency_cm-1": 713, "symmetry": "Bg", "relative_intensity": null, "raman_active": true, "kinetic_energy": "O 82%, Se 17%", "motion": "stretches Se–O antisymmetrically"}, {"frequency_cm-1": 722, "symmetry": "Ag", "relative_intensity": null, "raman_active": true, "kinetic_energy": "O 86%", "motion": "stretches Se–O antisymmetrically"}, {"frequency_cm-1": 728, "symmetry": "Bu (⊥ b)", "relative_intensity": 68, "raman_active": false, "kinetic_energy": "O 83%, Se 17%", "motion": "stretches Se–O"}, {"frequency_cm-1": 757, "symmetry": "Au (∥ b)", "relative_intensity": 26, "raman_active": false, "kinetic_energy": "O 86%", "motion": "stretches Se–O antisymmetrically"}, {"frequency_cm-1": 759, "symmetry": "Bg", "relative_intensity": null, "raman_active": true, "kinetic_energy": "O 86%", "motion": "stretches Se–O"}, {"frequency_cm-1": 763, "symmetry": "Ag", "relative_intensity": null, "raman_active": true, "kinetic_energy": "O 86%", "motion": "stretches Se–O antisymmetrically"}, {"frequency_cm-1": 764, "symmetry": "Bu (⊥ b)", "relative_intensity": 5, "raman_active": false, "kinetic_energy": "O 83%, Se 17%", "motion": "stretches Se–O antisymmetrically"}, {"frequency_cm-1": 790, "symmetry": "Bg", "relative_intensity": null, "raman_active": true, "kinetic_energy": "O 85%", "motion": "stretches Se–O antisymmetrically"}, {"frequency_cm-1": 797, "symmetry": "Au (∥ b)", "relative_intensity": 0, "raman_active": false, "kinetic_energy": "O 91%", "motion": "stretches Se–O symmetrically"}, {"frequency_cm-1": 800, "symmetry": "Ag", "relative_intensity": null, "raman_active": true, "kinetic_energy": "O 90%", "motion": "stretches Se–O"}, {"frequency_cm-1": 804, "symmetry": "Bu (⊥ b)", "relative_intensity": 4, "raman_active": false, "kinetic_energy": "O 89%", "motion": "stretches Se–O"}, {"frequency_cm-1": 815, "symmetry": "Bg", "relative_intensity": null, "raman_active": true, "kinetic_energy": "O 90%", "motion": "stretches Se–O"}, {"frequency_cm-1": 829, "symmetry": "Au (∥ b)", "relative_intensity": 15, "raman_active": false, "kinetic_energy": "O 89%", "motion": "stretches Se–O"}, {"frequency_cm-1": 831, "symmetry": "Ag", "relative_intensity": null, "raman_active": true, "kinetic_energy": "O 90%", "motion": "stretches Se–O symmetrically"}, {"frequency_cm-1": 833, "symmetry": "Bu (⊥ b)", "relative_intensity": 6, "raman_active": false, "kinetic_energy": "O 88%", "motion": "stretches Se–O"}, {"frequency_cm-1": 846, "symmetry": "Bg", "relative_intensity": null, "raman_active": true, "kinetic_energy": "O 87%", "motion": "stretches Se–O"}]}, "ground_state": {"method": "r²SCAN+U", "program": "dft", "energy_above_hull_meV_per_atom": 0, "magnetic_order": "antiferromagnetic"}, "notes_on_the_results": {"notes": ["The Born charges, as means over directions and each element's atoms, are 2.54 for Mn, 2.60 for Se and −1.72 for O. A line's dipole needn't follow from the mean Born charges, since their principal values run from 1.39 to 3.35 for Se and from −3.11 to −0.81 for O."]}, "run_times": {"this_property": ["r²SCAN+U finite-difference Γ-point phonons with their ground state (40 atoms, 3×3×3 k-mesh, spin-polarised): 2.1 h on 16 vCPUs (Intel Xeon).", "r²SCAN+U single point with Berry-phase polarisation, 61 runs (40 atoms, 3×3×3 k-mesh, spin-polarised): 34 s to 2.4 min each on 16 vCPUs, summing to 74 min.", "HSE06 single point (40 atoms, 6 k-points, spin-polarised): 2.2 min on 16 vCPUs (Intel Xeon).", "HSE06 DFPT permittivity and Born charges with their ground state (40 atoms, 6 k-points, further k-points of its own for the field's response, spin-polarised): 20 min on 32 vCPUs (Intel Xeon).", "Together these used 64 vCPU-hours."]}}